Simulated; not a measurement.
{"property": "core-level binding energies and their shifts (XPS)", "surface": "bare Si(100), with buckled dimers (p(2×2))", "species": "AsH3 (arsine), adsorbed whole. Its As is bonded to 1 Si of the surface.", "structure_from": "r²SCAN+rVV10 in our DFT code relaxed it, after a search with a learned potential. It's the lowest structure found in which the adsorbate stays whole, but the search also met a lower product of a reaction. In that functional it lies at -1.00 eV from the clean slab and the free adsorbate.", "series": ["Core levels after adsorption of the hydrides of Ge, As, Se and Br on bare Si(100), with buckled dimers (p(2×2)), changing the element", "Core levels after adsorption of the hydrides of group 15 on bare Si(100), with buckled dimers (p(2×2)), changing the element", "Core levels after adsorption of the compounds MH3 on bare Si(100), with buckled dimers (p(2×2)), changing the central atom M", "Core levels after adsorption of AsH3 on the bare (100) faces of group IV, changing the crystal", "Core levels after adsorption of AsH3 on Si(100), changing how the surface is ended"], "slab": "The slab was cut from the bulk crystal, with 7 atomic layers and an H-capped back. The lowest 2 layers and their H are held. Here its cell has 56 Si, 19 H and As in all, on 1.18 nm², which makes 0.85 of the added species per nm². The p(2×2) buckling stands in for the real face's closely related c(4×2).", "definition": "A binding energy is the energy that takes one electron out of that atom's core shell, with the other electrons relaxed and the nuclei held, as in the main line of an X-ray photoelectron spectrum (XPS). It counts from the clean face's vacuum level, with the substrate's own lines held where they are on the clean face, as spectra are aligned in practice. A measured spectrum counts from the sample's Fermi level, and so lies several eV lower, so it's the distances between the lines here, the substrate's included, that compare with one. A shift is this line less the other, so that a positive one is a higher binding energy. Its initial-state part is the change in the depth of the shell's Kohn–Sham level without a hole, and its final-state part is the rest, which is negative where the hole is better screened. Satellites, multiplets and vibrations are left out.", "method": "Plane-wave PAW DFT in VASP 6.6.1, in r²SCAN, HSE06 and PBEsol, all on that one structure, with a cutoff of 450 eV, real-space projectors, Gaussian smearing of 0.05 eV, a shifted 2×2 mesh, and the Coulomb kernel cut off across the vacuum. The PAW files are Si_GW, H and As_GW. Each energy is the difference of two self-consistent total energies, with and without the hole (ΔSCF). The hole is spherical and has no spin, and the rest of the core is frozen. The runs have no spin. The electron leaves the slab. Our own classical correction turns the thin slab, with a hole in every cell, into a thick solid with one hole. It treats the hole as a charge in a layered dielectric (after Komsa and Pasquarello, Phys. Rev. Lett. 110, 095505, 2013), whose permittivity is the slab's own answer to a field in r²SCAN. With a hole the bands' fillings are held, with few or no empty bands, so VASP's warnings of too few bands and of their order are expected. The energy is minimised until a step gains under 3 meV, or for at most 16 steps (twice, if those still gain over 30), in PBEsol from the ground state's orbitals, and then in each other functional from the last one's. That aims at the state which grows out of the ground state, though where the hole pulls an empty level down, electrons can drift into it. HSE06 took one point of that mesh, plus r²SCAN's change from there to the whole mesh. Charges are Bader's, from critic2, and count the hole's own. They're only a rough guide to a shift, since a hole makes its atom's basin swell, and the border between two atoms of one element moves easily. So a species' gain of Bader electrons overstates what the hole draws from the slab, most of all where its atom is bonded to the surface. A bond here is a distance within about 0.4 Å of the sum of two covalent radii.", "scale": "The calculation gives only differences, so each functional is made to match one measured line of each element, which no shift depends on: As 3d5/2 at 41.7 eV from the Fermi level in arsenic (as given by the X-Ray Data Booklet), with HSE06 made to match r²SCAN on AsH3 gas instead; Si 2p3/2 at 107.1 eV in SiH4 gas (our estimate from the 107.3 eV that Ozaki et al., 2016 give for Si 2p, which we take for the doublet's centre). ", "known_errors": "Our lab check was on bare and ended faces of Si, Ge, diamond and SiC, small organic molecules on Si and Ge, and bare III–V faces. r²SCAN missed 31 measured shifts between two lines of one element in one sample by 0.12 eV on average, or 25% of their mean size (HSE06 by 0.12 eV and PBEsol by 0.14 eV), and by 0.6 at most, and had the right sign in 24 of the 25 of 0.2 eV or more. It missed 6 distances between lines of unlike elements by 0.17 eV on average, or 0.06% (HSE06 by 0.16 eV and PBEsol by 0.24 eV), and by 0.3 at most. In a change of those from one species or surface to another it missed by 0.23 eV, or 25% of the changes' mean size. That met our own marks. It had no case like this one, with such a species on this sort of substrate, so these values' errors may be larger. The scale of As is set in a metallic crystal, and carries over to other materials less well. On such scales r²SCAN's binding energies of gases were off from measurements by -0.1 to +0.1 eV for Sn, -1.2 to -0.3 eV for Ti, -1.1 to -0.3 eV for Cr, +0.3 to +0.4 eV for Fe and +0.2 to +0.9 eV for Co (at most 0.3%), and no other element was tested. A distance between such a line and another element's has that error too, and shifts between like compounds should be surer. On the molecules by which we chose the PAW files, r²SCAN's shifts differed on average from those of all-electron PySCF, whose whole core relaxes, by 0.07 eV for As (3%; 3 molecules; 0.03 eV in the final-state part alone) and 0.18 eV for Si (7%; 6 molecules; 0.11 eV in the final-state part alone). In tests on a few insulators and semiconductors, a line moved by 0.03 eV on average and 0.16 at most with the holes twice as far apart, at the same coverage (21 holes, in PBEsol); by 0.03 eV on average and 0.10 at most with a thicker slab (9 holes, in PBEsol); by 0.01 eV on average and 0.08 at most with a finer k-mesh (15 holes, in PBEsol); by 0.03 eV on average and 0.13 at most with a cutoff of 600 eV and exact projectors (9 holes, in r²SCAN). No shift of a surface species from a free molecule was checked against measurements, and such a one also has the error of the face's vacuum level. The lines are for this coverage, and include the field of the species in the other cells. In three PBEsol tests outside metals, a quarter of the coverage moved a line by 0.14 to 0.37 eV, or 14 to 27% of the species' change to the vacuum level. A line also depends on its structure: bonds 0.02 Å shorter moved one molecule's Hf 4f by 0.22 eV.", "substrate": {"about": "Its own lines are of a hole on one atom near the clean slab's middle, which is only 4 Å under its outermost atoms, moved by their initial-state shifts to the mean of that element's atoms there.", "binding_energy_eV": {"Si 2p3/2": {"r²SCAN": 104.24, "HSE06": 104.29, "PBEsol": 104.34}}, "standard_deviation_of_those_atoms'_levels_in_r²SCAN_eV": {"Si": 0.17}, "electronic_permittivity_in_the_slab's_middle_in_r²SCAN": 12.7, "change_of_the_vacuum_level_from_the_clean_face's_in_r²SCAN_eV": -0.76}, "lines": [{"line": "As 3d5/2", "atom": "As1", "which_is": "As in AsH3, bonded to 3 H, and to Si of the surface", "atoms_like_it_with_itself": 1, "bond_lengths_ang": {"H": [1.5, 1.5, 1.51], "surface Si": [2.42]}, "height_over_the_clean_face's_outermost_heavy_atom_ang": 1.6, "binding_energy_eV": {"r²SCAN": 48.67, "HSE06": 48.71, "PBEsol": 48.43}, "shifts": [{"from": "free AsH3's As bonded to 3 H", "eV": {"r²SCAN": -0.28, "HSE06": -0.24, "PBEsol": -0.47}, "initial-state_part_in_r²SCAN_eV": 2.55, "final-state_part_in_r²SCAN_eV": -2.83}], "in_r²SCAN": {"bader_charge_without_and_with_the_hole_e": [0.56, 0.28], "species'_gain_of_bader_electrons_with_the_hole": 0.47, "correction_for_the_hole's_images_already_included_eV": 2.53}}, {"line": "Si 2p3/2", "atom": "Si2", "which_is": "surface Si bonded to 3 Si, and to As of the species", "atoms_like_it_with_itself": 1, "bond_lengths_ang": {"Si": [2.36, 2.36, 2.42], "species As": [2.42]}, "height_over_the_clean_face's_outermost_heavy_atom_ang": -0.5, "binding_energy_eV": {"r²SCAN": 104.88, "HSE06": 104.95, "PBEsol": 104.94}, "shifts": [{"from": "the substrate's own line", "eV": {"r²SCAN": 0.63, "HSE06": 0.66, "PBEsol": 0.6}, "initial-state_part_in_r²SCAN_eV": 0.55, "final-state_part_in_r²SCAN_eV": 0.08}], "in_r²SCAN": {"bader_charge_without_and_with_the_hole_e": [-0.02, -0.9], "correction_for_the_hole's_images_already_included_eV": 2.33}}], "agreement_of_the_functionals": {"shifts_whose_sign_they_agree_on": 2, "shifts_whose_sign_they_disagree_on": 0, "their_mean_span": "0.14 eV, or 31% of the shifts' mean size"}, "clean_face's_top_atoms'_binding_energies_in_r²SCAN_eV": ["Si bonded to 3 Si, 0.0 Å deep: 103.74", "Si bonded to 4 Si, 1.5 Å deep: 104.27", "Si bonded to 3 Si, 0.7 Å deep: 104.46"], "structure": {"about": "In Å, with z along the outward normal. The atoms with lines are numbered, and the rest of the species and the slab's nearest atoms follow.", "cell_ang": [[10.872, 0.0, 0.0], [0.0, 10.872, 0.0], [0.0, 0.0, 22.0]], "atoms": ["As1 0.00 0.00 0.00", "Si2 -0.88 0.88 -2.08", "H -0.96 -0.68 0.93", "H 1.06 -1.07 -0.18", "H 0.69 0.96 0.93", "Si 1.07 1.78 -3.07", "Si -1.78 -1.06 -3.07", "Si -2.54 2.54 -1.49", "Si 2.89 -2.89 -1.57", "Si -2.99 0.27 -4.57", "Si -0.27 2.99 -4.56", "Si -4.17 1.64 -3.01", "Si -1.63 4.17 -3.01"]}, "run_times": ["the ground state of a slab in VASP, in PBEsol and then r²SCAN, with its answer to a field (76 atoms): 396 s on 16 vCPUs (Intel Xeon).", "the ground state of a slab in VASP, in PBEsol and then r²SCAN and then HSE06 (76 atoms): 445 s on 16 vCPUs (AMD EPYC).", "a core hole of a slab in VASP, in PBEsol and then r²SCAN, 2 runs (76 atoms): 182 to 236 s each on 16 vCPUs (AMD EPYC, Intel Xeon).", "a core hole of a slab in VASP, in PBEsol and then r²SCAN and then HSE06, 2 runs (76 atoms): 276 to 391 s each on 16 vCPUs (AMD EPYC)."]}